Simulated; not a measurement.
{"material": "Sc₃CoC₄ on ZnS(110)", "family": "metallic compounds on III–V and II–VI semiconductors", "design": {"semiconductor": "ZnS", "face": "(110)", "contact": "Sc3CoC4"}, "name": "Sc₃CoC₄ on ZnS(110)", "semiconductor": "ZnS", "semiconductor_face": "(110)", "contact": "Sc3CoC4", "contact_structure": "relaxed from COD 4109719", "contact_space_group": "Immm", "spin": "none, so any magnetic order is left out", "terminating_element": null, "segregated_element": null, "method": "Periodic cells of alternating semiconductor and contact, each with two interfaces and its own orientation of the contact, which takes the strain. The learned potential PET-MAD chose each cell's endings and arrangement. Our DFT code then relaxed all but the semiconductor's middle in r²SCAN (PAW, 480 eV). A barrier joins r²SCAN's Fermi level to the bulk's HSE06 band edges through the electrostatic potential in that middle, with spin–orbit coupling in the valence edge. It and the interface energy are means of the cell's two interfaces. The interface energy is against the bulk semiconductor and the strained contact, whose strain energy is the learned potential's, at the chemical potentials given, and against the pure element for any added atoms. A relaxation has settled once its forces are under 0.12 eV/Å and the next step promises under 0.03 eV, or once they are under 0.35 eV/Å and two steps have gained under 0.03 eV.", "check_against_measurements": {"summary": "This method failed its comparison with measurements on such contacts. Against 47 published barriers of cleanly laid contacts on III–V crystals, nearly all pure metals and two on an antimony-covered face, it was 0.30 eV off (root mean square), and 0.19 eV too low on average. The difference between two contacts on one crystal was 0.22 eV off, which is worse than the 0.17 eV of predicting none, though the difference between two semiconductors under one metal did beat that. These compounds, the ordered alloys and interface energies are unchecked. So these values are this method's, and aren't known to be a real contact's.", "properties": {}}, "notes": ["a negative interface energy may mean that the two crystals gain by reacting, or may come from a free chemical potential's being put in the middle of its range. The barrier is that of the arrangements found, and another search could give a different one", "every interface is clean and at 0 K; the search lets the outer 3 to 4 Å of each crystal mix, which for a reactive metal can take up most or all of the contact, as that may be only 11 Å thick", "the search is short and can miss the lowest arrangement, and the barriers have no image lowering or band bending", "the k-mesh is shifted to leave out the zone's centre, so states at a band's very edge aren't sampled; a negative barrier means that the Fermi level lies in the band, and its size is rough", "VASP supplied the band edges' small steps from the k-mesh to the true extrema, and the spin–orbit shift", "the comparison with measurements above has no II–VI crystal; in a separate one, electron barriers on ZnS, ZnTe and CdTe were nearly 0.4 eV too low"], "caution": "Some of these results are doubtful; see the notes after them.", "electron_barrier_eV": 0.84, "hole_barrier_eV": 2.52, "hse06_band_gap_eV": 3.36, "interface_energy_J_per_m2": -0.61, "values_are": "means over the cells", "cells_without_a_result": 0, "barrier_standard_error_eV": 0.14, "barrier_standard_error_is": "from the 0.14 eV by which such a contact's cells usually scatter", "chemical_potentials_against_the_elements_eV": {"Zn": -0.98, "S": -0.98, "Sc": -0.54, "Co": -1.63, "C": -0.41}, "cells": [{"contact_face": "(101)", "contact_strains_percent": [1.9, 0.4], "area_angstrom2": 82.1, "formula": "C36Co9S61Sc36Zn55", "electron_barrier_eV": 0.84, "hole_barrier_eV": 2.52, "interface_energy_J_per_m2": -0.61, "k_mesh": [4, 2, 1], "largest_force_eV_per_angstrom": 0.087, "relaxation_settled": true, "thickest_mixed_layer_angstrom": 0.0, "contact_atoms": 81, "contact_atoms_over_3.6_angstrom_from_the_semiconductors": 51, "structure_from_the_learned_potential": {"lattice_angstrom": [[3.81, 5.388, 0.0], [-11.43, 5.388, 0.0], [-3.507, -1.207, 40.133]], "species": ["Sc", "Sc", "Sc", "C", "C", "C", "C", "C", "C", "Co", "Co", "Co", "C", "C", "C", "C", "C", "C", "Sc", "Sc", "Sc", "Sc", "Sc", "Sc", "Sc", "Sc", "Sc", "S", "S", "Zn", "Zn", "S", "S", "S", "S", "Zn", "Zn", "Zn", "Zn", "S", "S", "Zn", "Zn", "S", "S", "S", "S", "Zn", "Zn", "Zn", "Zn", "Zn", "S", "S", "Zn", "S", "S", "S", "S", "S", "S", "Zn", "Zn", "Zn", "Zn", "S", "S", "S", "S", "Zn", "Zn", "Zn", "Zn", "S", "S", "S", "S", "Zn", "Zn", "Zn", "Zn", "S", "S", "S", "S", "Zn", "Zn", "Zn", "Zn", "S", "S", "S", "S", "Zn", "Zn", "Zn", "Zn", "S", "S", "S", "S", "Zn", "Zn", "Zn", "Zn", "S", "S", "S", "S", "Zn", "Zn", "Zn", "Zn", "S", "S", "S", "S", "Zn", "Zn", "Zn", "Zn", "Zn", "Zn", "Zn", "S", "Zn", "S", "S", "S", "S", "S", "Zn", "Zn", "S", "Zn", "Zn", "S", "S", "S", "Zn", "S", "S", "S", "Sc", "Sc", "Sc", "Sc", "Sc", "Sc", "Sc", "Sc", "Sc", "C", "C", "C", "C", "C", "C", "Co", "Co", "Co", "C", "C", "C", "C", "C", "C", "Sc", "Sc", "Sc", "Sc", "Sc", "Sc", "Sc", "Sc", "Sc", "C", "C", "C", "C", "C", "C", "Co", "Co", "Co", "C", "C", "C", "C", "C", "C", "Sc", "Sc", "Sc", "Sc", "Sc", "Sc"], "cartesian_positions_angstrom": [[-0.199, 2.557, -17.79], [-5.284, 9.685, -17.754], [-2.8, 6.168, -17.738], [-7.78, 6.174, -17.244], [-6.915, 4.944, -17.202], [-0.577, 6.811, -17.13], [1.104, 4.416, -17.132], [-5.237, 2.626, -17.089], [1.962, 3.192, -17.102], [1.458, 6.422, -16.775], [-7.477, 8.231, -16.703], [-4.921, 4.58, -16.64], [-2.026, 3.029, -16.302], [-5.443, 7.876, -16.27], [-0.377, 0.675, -16.264], [-4.571, 6.628, -16.246], [-2.967, 4.248, -16.18], [-7.179, 10.181, -16.133], [-0.806, 4.902, -16.003], [-9.571, 6.631, -15.954], [-3.228, 8.475, -15.741], [-6.61, 6.17, -15.339], [-3.859, 2.424, -15.123], [2.188, 4.412, -15.111], [-0.721, 2.193, -14.611], [-6.156, 9.058, -14.474], [-3.761, 5.514, -14.382], [-2.085, 7.216, -13.672], [-9.728, 7.507, -13.657], [-0.255, 4.811, -13.323], [-7.55, 4.746, -13.277], [1.453, 6.542, -13.182], [-5.772, 6.75, -13.103], [-3.791, 4.159, -11.736], [-7.542, 9.557, -11.7], [-1.835, 8.166, -11.446], [-9.455, 8.255, -11.418], [-2.068, 2.634, -11.323], [-5.821, 8.114, -11.184], [-0.114, 3.927, -11.217], [-7.644, 3.96, -11.172], [-3.788, 5.375, -9.681], [-7.585, 10.797, -9.672], [-1.894, 6.76, -9.607], [-9.504, 6.796, -9.606], [-1.933, 1.284, -9.478], [-5.707, 6.696, -9.418], [-0.042, 5.381, -9.414], [-7.639, 5.445, -9.387], [-1.899, 8.091, -7.653], [-9.512, 8.104, -7.641], [-1.916, 2.673, -7.594], [-3.798, 4.056, -7.718], [-7.605, 9.465, -7.71], [-5.718, 8.098, -7.55], [-7.622, 4.039, -7.559], [-0.015, 4.017, -7.56], [-5.707, 6.722, -5.693], [-1.908, 6.745, -5.746], [-9.524, 6.749, -5.741], [-1.907, 1.334, -5.703], [-7.623, 5.405, -5.671], [-3.801, 5.367, -5.741], [0.005, -0.01, -5.733], [-0.008, 5.396, -5.681], [-7.62, 4.041, -3.81], [-3.81, 4.041, -3.81], [-7.62, 9.429, -3.81], [0.0, 4.041, -3.81], [-5.715, 8.082, -3.81], [-5.715, 2.694, -3.81], [-9.525, 8.082, -3.81], [-1.905, 2.694, -3.81], [-5.715, 6.735, -1.905], [-1.905, 6.735, -1.905], [-9.525, 6.735, -1.905], [-1.905, 1.347, -1.905], [-7.62, 5.388, -1.905], [-3.81, 5.388, -1.905], [0.0, 0.0, -1.905], [0.0, 5.388, -1.905], [-7.62, 4.041, 0.0], [-3.81, 4.041, 0.0], [-7.62, 9.429, 0.0], [0.0, 4.041, 0.0], [-5.715, 8.082, 0.0], [-5.715, 2.694, 0.0], [-9.525, 8.082, 0.0], [-1.905, 2.694, 0.0], [-5.715, 6.735, 1.905], [-1.905, 6.735, 1.905], [-9.525, 6.735, 1.905], [-1.905, 1.347, 1.905], [-7.62, 5.388, 1.905], [-3.81, 5.388, 1.905], [0.0, 0.0, 1.905], [0.0, 5.388, 1.905], [-7.62, 4.041, 3.81], [-3.81, 4.041, 3.81], [-7.62, 9.429, 3.81], [0.0, 4.041, 3.81], [-5.715, 8.082, 3.81], [-5.715, 2.694, 3.81], [1.905, 2.694, 3.81], [-1.905, 2.694, 3.81], [-5.722, 6.738, 5.73], [-1.903, 6.742, 5.711], [-9.537, 6.733, 5.73], [-1.89, 1.364, 5.768], [-7.628, 5.381, 5.717], [-3.812, 5.408, 5.672], [-0.001, -0.014, 5.706], [0.009, 5.405, 5.686], [-3.8, 4.037, 7.545], [-7.626, 9.386, 7.599], [0.032, 4.069, 7.65], [-7.653, 4.068, 7.654], [-1.931, 8.136, 7.578], [-9.52, 8.047, 7.651], [-1.89, 2.728, 7.68], [-5.705, 8.042, 7.669], [0.067, 5.773, 9.15], [-3.764, 5.342, 9.455], [-7.676, 10.707, 9.486], [-1.906, 6.778, 9.481], [-7.689, 5.395, 9.601], [-9.638, 6.715, 9.573], [-5.712, 6.668, 9.574], [-1.813, 1.433, 9.691], [-7.74, 9.208, 11.277], [-3.673, 4.083, 11.311], [-5.604, 2.9, 11.26], [-5.671, 8.102, 11.395], [-7.616, 4.045, 11.459], [-9.557, 7.788, 11.636], [-1.923, 2.705, 11.766], [0.139, 3.67, 12.81], [-9.276, 6.038, 13.225], [-2.39, 7.411, 13.336], [-7.891, 9.957, 13.412], [-2.045, 1.302, 13.69], [-5.948, 7.467, 13.884], [-3.562, 4.252, 14.316], [-4.19, 9.094, 14.356], [-1.572, 5.461, 14.599], [0.413, 1.715, 14.624], [1.297, 4.729, 15.251], [-7.892, 6.651, 15.291], [-5.244, 2.972, 15.437], [-4.644, 6.077, 15.813], [-2.247, 2.546, 15.952], [-7.162, 9.575, 16.028], [-8.836, 4.88, 16.36], [-0.773, 4.327, 16.393], [0.03, 3.084, 16.416], [-3.391, 7.904, 16.438], [-9.764, 6.079, 16.46], [-2.516, 6.68, 16.492], [-6.847, 4.56, 16.759], [-9.417, 8.088, 16.832], [-0.467, 6.32, 16.857], [1.515, 5.956, 17.219], [-6.519, 6.519, 17.231], [2.372, 4.724, 17.261], [-7.374, 7.714, 17.28], [-4.848, 4.184, 17.35], [-3.996, 2.975, 17.37], [-0.138, 1.191, 17.87], [-5.155, 8.369, 17.861], [-2.646, 4.838, 17.892], [-2.176, 7.86, 18.503], [-8.523, 6.012, 18.457], [0.391, 4.246, 18.466], [-2.94, 1.904, 19.129], [-5.488, 5.504, 19.112], [-8.023, 9.057, 19.125], [-1.577, 3.75, 19.745], [-4.127, 7.349, 19.737], [-10.481, 5.526, 19.727], [-3.296, 6.162, 19.753], [-5.832, 9.734, 19.726], [-0.747, 2.569, 19.73], [-1.279, 5.763, 20.156], [-7.638, 3.973, 20.139], [1.252, 2.169, 20.122], [0.729, 5.375, 20.53], [-5.626, 3.6, 20.558], [-8.167, 7.168, 20.522], [-4.78, 2.417, 20.544], [-7.333, 5.979, 20.54], [1.564, 4.186, 20.539], [-3.428, 4.266, 21.122], [-5.965, 7.824, 21.141], [-0.886, 0.645, 21.114], [-2.938, 7.321, 21.823], [-9.285, 5.477, 21.796], [-0.381, 3.689, 21.826]]}, "structure_relaxed_in_r2scan": {"lattice_angstrom": [[3.81, 5.388, 0.0], [-11.43, 5.388, 0.0], [-3.54, -1.222, 40.155]], "species": ["Sc", "Sc", "Sc", "C", "C", "C", "C", "C", "C", "Co", "Co", "Co", "C", "C", "C", "C", "C", "C", "Sc", "Sc", "Sc", "Sc", "Sc", "Sc", "Sc", "Sc", "Sc", "S", "S", "Zn", "Zn", "S", "S", "S", "S", "Zn", "Zn", "Zn", "Zn", "S", "S", "Zn", "Zn", "S", "S", "S", "S", "Zn", "Zn", "Zn", "Zn", "Zn", "S", "S", "Zn", "S", "S", "S", "S", "S", "S", "Zn", "Zn", "Zn", "Zn", "S", "S", "S", "S", "Zn", "Zn", "Zn", "Zn", "S", "S", "S", "S", "Zn", "Zn", "Zn", "Zn", "S", "S", "S", "S", "Zn", "Zn", "Zn", "Zn", "S", "S", "S", "S", "Zn", "Zn", "Zn", "Zn", "S", "S", "S", "S", "Zn", "Zn", "Zn", "Zn", "S", "S", "S", "S", "Zn", "Zn", "Zn", "Zn", "S", "S", "S", "S", "Zn", "Zn", "Zn", "Zn", "Zn", "Zn", "Zn", "S", "Zn", "S", "S", "S", "S", "S", "Zn", "Zn", "S", "Zn", "Zn", "S", "S", "S", "Zn", "S", "S", "S", "Sc", "Sc", "Sc", "Sc", "Sc", "Sc", "Sc", "Sc", "Sc", "C", "C", "C", "C", "C", "C", "Co", "Co", "Co", "C", "C", "C", "C", "C", "C", "Sc", "Sc", "Sc", "Sc", "Sc", "Sc", "Sc", "Sc", "Sc", "C", "C", "C", "C", "C", "C", "Co", "Co", "Co", "C", "C", "C", "C", "C", "C", "Sc", "Sc", "Sc", "Sc", "Sc", "Sc"], "cartesian_positions_angstrom": [[-0.203, 2.554, -17.802], [-5.263, 9.694, -17.793], [-2.782, 6.171, -17.773], [-7.768, 6.161, -17.192], [-6.88, 4.958, -17.212], [-0.562, 6.831, -17.138], [1.135, 4.41, -17.104], [-5.201, 2.645, -17.109], [2.01, 3.209, -17.107], [1.466, 6.433, -16.755], [-7.451, 8.228, -16.678], [-4.91, 4.588, -16.625], [-2.001, 3.051, -16.359], [-5.403, 7.875, -16.302], [-0.368, 0.676, -16.289], [-4.551, 6.64, -16.284], [-2.929, 4.246, -16.178], [-7.181, 10.206, -16.142], [-0.785, 4.923, -15.971], [-9.554, 6.659, -15.927], [-3.218, 8.475, -15.747], [-6.557, 6.174, -15.356], [-3.851, 2.479, -15.15], [2.225, 4.422, -15.118], [-0.756, 2.187, -14.631], [-6.175, 9.058, -14.512], [-3.74, 5.508, -14.406], [-2.072, 7.201, -13.683], [-9.78, 7.483, -13.634], [-0.281, 4.788, -13.3], [-7.628, 4.885, -13.265], [1.409, 6.554, -13.186], [-5.826, 6.709, -13.086], [-3.811, 4.148, -11.7], [-7.565, 9.539, -11.672], [-1.856, 8.159, -11.473], [-9.48, 8.244, -11.412], [-2.089, 2.622, -11.33], [-5.837, 8.092, -11.19], [-0.132, 3.917, -11.19], [-7.671, 3.958, -11.201], [-3.802, 5.363, -9.683], [-7.598, 10.785, -9.676], [-1.917, 6.763, -9.595], [-9.516, 6.78, -9.585], [-1.944, 1.275, -9.465], [-5.722, 6.686, -9.407], [-0.063, 5.385, -9.418], [-7.65, 5.42, -9.408], [-1.909, 8.091, -7.655], [-9.522, 8.101, -7.644], [-1.924, 2.671, -7.599], [-3.806, 4.05, -7.702], [-7.615, 9.458, -7.695], [-5.73, 8.092, -7.555], [-7.634, 4.033, -7.557], [-0.025, 4.016, -7.555], [-5.713, 6.721, -5.686], [-1.912, 6.745, -5.738], [-9.529, 6.747, -5.733], [-1.911, 1.334, -5.697], [-7.628, 5.404, -5.685], [-3.804, 5.367, -5.751], [0.0, -0.01, -5.743], [-0.014, 5.397, -5.691], [-7.62, 4.041, -3.81], [-3.81, 4.041, -3.81], [-7.62, 9.429, -3.81], [0.0, 4.041, -3.81], [-5.715, 8.082, -3.81], [-5.715, 2.694, -3.81], [-9.525, 8.082, -3.81], [-1.905, 2.694, -3.81], [-5.715, 6.735, -1.905], [-1.905, 6.735, -1.905], [-9.525, 6.735, -1.905], [-1.905, 1.347, -1.905], [-7.62, 5.388, -1.905], [-3.81, 5.388, -1.905], [0.0, 0.0, -1.905], [0.0, 5.388, -1.905], [-7.62, 4.041, 0.0], [-3.81, 4.041, 0.0], [-7.62, 9.429, 0.0], [0.0, 4.041, 0.0], [-5.715, 8.082, 0.0], [-5.715, 2.694, 0.0], [-9.525, 8.082, 0.0], [-1.905, 2.694, 0.0], [-5.715, 6.735, 1.905], [-1.905, 6.735, 1.905], [-9.525, 6.735, 1.905], [-1.905, 1.347, 1.905], [-7.62, 5.388, 1.905], [-3.81, 5.388, 1.905], [0.0, 0.0, 1.905], [0.0, 5.388, 1.905], [-7.62, 4.041, 3.81], [-3.81, 4.041, 3.81], [-7.62, 9.429, 3.81], [0.0, 4.041, 3.81], [-5.715, 8.082, 3.81], [-5.715, 2.694, 3.81], [1.905, 2.694, 3.81], [-1.905, 2.694, 3.81], [-5.723, 6.741, 5.723], [-1.902, 6.742, 5.704], [-9.538, 6.738, 5.726], [-1.89, 1.368, 5.76], [-7.629, 5.386, 5.722], [-3.812, 5.412, 5.678], [-0.004, -0.01, 5.718], [0.01, 5.406, 5.696], [-3.8, 4.034, 7.533], [-7.628, 9.392, 7.601], [0.03, 4.067, 7.648], [-7.652, 4.064, 7.638], [-1.93, 8.134, 7.587], [-9.519, 8.048, 7.66], [-1.891, 2.725, 7.695], [-5.708, 8.048, 7.671], [0.071, 5.76, 9.175], [-3.779, 5.351, 9.441], [-7.677, 10.707, 9.505], [-1.908, 6.764, 9.475], [-7.695, 5.4, 9.59], [-9.634, 6.719, 9.569], [-5.721, 6.673, 9.558], [-1.818, 1.434, 9.687], [-7.729, 9.216, 11.29], [-3.697, 4.082, 11.279], [-5.616, 2.891, 11.267], [-5.679, 8.073, 11.422], [-7.626, 4.031, 11.417], [-9.54, 7.794, 11.654], [-1.918, 2.776, 11.805], [0.166, 3.704, 12.761], [-9.285, 6.0, 13.215], [-2.397, 7.406, 13.328], [-7.89, 10.024, 13.406], [-1.947, 1.302, 13.655], [-5.945, 7.449, 13.854], [-3.536, 4.234, 14.31], [-4.198, 9.08, 14.318], [-1.583, 5.48, 14.624], [0.466, 1.749, 14.607], [1.297, 4.75, 15.263], [-7.88, 6.623, 15.291], [-5.242, 2.985, 15.418], [-4.622, 6.072, 15.799], [-2.228, 2.556, 15.918], [-7.152, 9.582, 16.008], [-8.838, 4.875, 16.395], [-0.746, 4.324, 16.411], [0.06, 3.101, 16.427], [-3.378, 7.902, 16.45], [-9.752, 6.073, 16.469], [-2.512, 6.691, 16.482], [-6.841, 4.56, 16.737], [-9.399, 8.085, 16.806], [-0.456, 6.327, 16.828], [1.508, 5.963, 17.227], [-6.53, 6.504, 17.22], [2.377, 4.739, 17.25], [-7.364, 7.702, 17.261], [-4.845, 4.174, 17.33], [-3.994, 2.976, 17.343], [-0.125, 1.206, 17.878], [-5.153, 8.367, 17.877], [-2.644, 4.837, 17.908], [-2.172, 7.85, 18.512], [-8.529, 6.008, 18.48], [0.399, 4.25, 18.5], [-2.95, 1.902, 19.133], [-5.493, 5.489, 19.114], [-8.025, 9.057, 19.117], [-1.589, 3.748, 19.747], [-4.134, 7.334, 19.746], [-10.493, 5.522, 19.734], [-3.29, 6.15, 19.752], [-5.834, 9.724, 19.723], [-0.752, 2.56, 19.736], [-1.287, 5.757, 20.162], [-7.644, 3.965, 20.143], [1.245, 2.162, 20.131], [0.722, 5.378, 20.54], [-5.639, 3.595, 20.562], [-8.182, 7.163, 20.53], [-4.787, 2.402, 20.543], [-7.337, 5.971, 20.537], [1.564, 4.176, 20.556], [-3.44, 4.259, 21.14], [-5.974, 7.824, 21.137], [-0.897, 0.645, 21.122], [-2.944, 7.321, 21.804], [-9.299, 5.473, 21.774], [-0.39, 3.684, 21.802]]}}], "notes_on_the_results": {"notes": ["in cell 1 the two interfaces together are rich in the semiconductor's anions, as the search could choose among a face's endings and add atoms; a real contact with fewer to draw on could have another barrier", "the chemical potentials given are in the middle of the range that the two crystals allow; the search could add or remove atoms at those, as if from a reservoir, and the interface energy includes what that gained; had the two crystals been their only source, with pure elements left over, the same cells would give about 0.9 J/m², or less if those elements reacted in turn", "the calculated gap is 0.2 to 0.4 eV narrower than the measured one"]}, "run_times": ["structure search with the learned potential PET-MAD, 4 runs (160 to 290 atoms): 553 to 1,367 s each on 16 vCPUs (AMD EPYC, Intel Xeon).", "r²SCAN relaxation in our DFT code (197 atoms): 285 s on 16 vCPUs (AMD EPYC).", "r²SCAN single point in our DFT code (197 atoms): 615 s on 16 vCPUs (AMD EPYC)."]}